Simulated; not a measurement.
{"material": "P6₃/mmc Nb₂AlC(0001) on Pnma PdSi(111)", "family": "joints between two conductors", "design": {"substrate": "PdSi", "film": "Nb2AlC", "fit": 1}, "method": "One abrupt interface between two stoichiometric slabs in vacuum, at 0 K, with the film strained to the substrate. Indices are on the axes of each space group's standard setting. Each crystal was relaxed beforehand in r²SCAN+rVV10 in VASP. The learned potential PET-MAD ranked its faces and endings, and with D3 chose the arrangement, and but for magnetic metals and some other magnets set the film's thinning and inner displacements and each slab's far face, which DFT holds as they are. r²SCAN+rVV10 in our DFT code (PAW, 480 eV, dipole correction) relaxed up to 6 Å on each side of the interface, and the same atoms of each slab alone, for up to three pairs of endings. The values are those of the pair with the highest work of separation less the cost of its two cuts, which is the potential's less what the bare slabs gain in DFT.", "check_against_measurements": {"summary": "The works were compared with published values for 30 pairs. The 6 pairs of solid elements, whose values rest on estimated surface energies, were 0.27 J/m² off (root mean square), but the 24 of a metal on a carbide, nitride or boride, mostly measured as liquid drops and then raised by 28% (the median by which the solid metals' calculated surface energies exceed their liquids' measured surface tensions), were 1.3 J/m² too high on average, and their differences hardly beat predicting none (1.15 against 1.26 J/m²). The work functions of 41 faces, nearly all of elements, were 0.31 eV off, and 0.11 eV too low on average. Works between other compounds, and the distance, are unchecked. About a fifth of the library was added after this comparison: most of its magnets, ordered alloys and semimetals, every crystal of over 24 atoms, and those with Pr, Nd or a noble gas.", "properties": {"work of separation": {"bar": "missed, with an error in a change of 1.18 J/m², against a bar of 0.45 and 1.44 for predicting no change", "least_change_taken_as_resolved": "1.45 J/m²"}, "contact potential": {"bar": "missed, with an error in a change of 0.41 eV, against a bar of 0.30 and 0.82 for predicting no change", "least_change_taken_as_resolved": "0.45 eV"}}}, "warnings": ["Nothing tests how far the two crystals would react in time, or whether this interface could be grown. Other faces, endings or oxygen contents can give very different values."], "substrate": {"formula": "PdSi", "space_group": "Pnma", "lattice_lengths_A": [5.599, 3.411, 6.148], "face": "(111)", "cells_in_the_ending": 1, "outer_planes_before_relaxing": "PdSi, PdSi₂ at 0.4 Å, Si at 0.8 Å, Pd₂ at 1.7 Å", "on_the_relaxed_bare_face": "each element's outermost atom lies at a depth of 0.0 Å for Si and 0.3 Å for Pd", "bare_work_function_eV": 4.84}, "film": {"formula": "Nb2AlC", "space_group": "P6_3/mmc", "lattice_lengths_A": [3.097, 3.097, 13.922], "face": "(0001)", "cells_in_the_ending": 1, "outer_planes_before_relaxing": "Nb, C at 1.3 Å, Nb at 2.5 Å", "on_the_relaxed_bare_face": "each element's outermost atom lies at a depth of 0.0 Å for Nb, 1.2 Å for C and 4.7 Å for Al", "note": "The lattice lengths are the unstrained crystal's, and the bare levels the strained film's.", "bare_work_function_eV": 4.87}, "fit": "11 cells of Nb₂AlC(0001) on 2 of PdSi(111), with [5-4-10] along [10-1], in 89.2 Å² and 168 atoms; the film is strained by +1.6% and −3.9% in the plane and +1.1% along its normal", "values": {"work_of_separation_J_per_m2": 4.56, "shortest_distance_across_A": 2.52, "contact_potential_eV": 0.03}, "standard_errors": {}, "definitions": {"work_of_separation_J_per_m2": "The energy to part the interface into two relaxed slabs, with the film still strained.", "shortest_distance_across_A": "The shortest distance between an atom of the substrate and one of the film.", "contact_potential_eV": "The film's work function less the substrate's, on the bare faces that join."}, "search": ["the learned potential PET-MAD, with D3's dispersion, relaxed 96 placings of 6 pairs of endings, and has a work of separation of 4.90 J/m² for this one", "PdSi ends, before relaxing and in one cell of its face, in PdSi, PdSi₂ at 0.4 Å, Si at 0.8 Å, Pd₂ at 1.7 Å", "Nb₂AlC ends, before relaxing and in one cell of its face, in Nb, C at 1.3 Å, Nb at 2.5 Å"], "other_endings": ["in the same DFT with PdSi ending in Pd, PdSi at 0.9 Å, PdSi₂ at 1.2 Å, Si at 1.6 Å (the cut goes through a plane of Pd₂, and leaves it partly filled, with Pd), which ranks 0.28 J/m² behind: contact potential −0.01 eV and work of separation 4.22 J/m², with a bare work function of 4.88 eV for PdSi and Nb–Si nearest across (its joined cell's furthest atom, of Pd, moved 1.08 Å)", "in the same DFT with PdSi ending in Pd₂, PdSi at 1.2 Å, PdSi₂ at 1.5 Å, Si at 1.8 Å, which ranks 0.86 J/m² behind: contact potential +0.30 eV and work of separation 3.71 J/m², with a bare work function of 4.56 eV for PdSi and Nb–Pd nearest across (its joined cell's furthest atom, of Si, moved 1.19 Å)"], "bonding": "shortest distance across 2.52 Å (Nb–Si, the film's atom first); contacts within 1.17 times their covalent radii and 0.7 Å of both atoms' shortest: Nb–Si 26.9 per nm² at 2.52–3.22 Å, Nb–Pd 13.5 per nm² at 2.72–3.29 Å", "structure": {"cell_A": [[4.782, 6.803, 0.0], [-8.331, 6.803, 0.0], [0.0, 0.0, 40.32]], "symbols": "Pd Pd Si Pd Si Si Pd Si Pd Pd Si Pd Si Si Pd Si Pd Pd Si Pd Si Si Pd Si Pd Pd Si Pd Si Si Pd Si Pd Pd Si Pd Si Si Pd Si Pd Pd Si Pd Si Si Pd Si Pd Pd Si Pd Si Si Pd Si Pd Pd Si Pd Si Si Pd Si Pd Pd Si Pd Si Si Pd Si Pd Pd Si Pd Si Si Pd Si Al Nb C Nb Al Nb C Nb Al Nb C Nb Al Nb C Nb Al Nb C Nb Al Nb C Nb Al Nb C Nb Al Nb C Nb Al Nb C Nb Al Nb C Nb Al Nb C Nb Al Nb C Nb Al Nb C Nb Al Nb C Nb Al Nb C Nb Al Nb C Nb Al Nb C Nb Al Nb C Nb Al Nb C Nb Al Nb C Nb Al Nb C Nb Al Nb C Nb", "substrate_atoms": 80, "positions_from_the_learned_potential_A": [[-5.91, 10.24, 7.38], [-4.9, 7.46, 7.68], [-2.62, 8.0, 8.14], [-0.87, 6.22, 8.51], [1.46, 5.29, 8.46], [-4.2, 11.21, 8.59], [-0.12, 3.47, 8.81], [-6.7, 8.56, 8.84], [-4.19, 9.05, 9.85], [3.23, 6.34, 10.0], [-7.47, 6.82, 10.79], [0.84, 5.09, 11.0], [-5.08, 10.99, 11.1], [-0.72, 3.24, 11.19], [-6.66, 9.13, 11.3], [-4.93, 7.39, 11.53], [-2.5, 7.87, 12.32], [-3.36, 11.95, 12.59], [0.83, 5.6, 13.38], [2.58, 3.87, 13.59], [-3.33, 9.78, 13.75], [1.01, 2.01, 13.77], [-4.9, 7.92, 13.92], [3.41, 6.2, 14.14], [-0.74, 6.65, 14.9], [0.2, 3.94, 15.19], [2.6, 4.4, 16.03], [-3.95, 9.46, 16.3], [0.2, 1.74, 16.29], [-5.58, 7.73, 16.39], [3.39, 6.7, 16.5], [-3.2, 11.76, 16.66], [1.03, 5.53, 17.65], [1.89, 2.81, 17.8], [-4.18, 10.09, 18.91], [-2.42, 8.42, 18.71], [-6.22, 7.5, 19.0], [2.92, 6.22, 19.09], [-1.62, 5.59, 18.87], [-0.03, 3.82, 19.11], [-4.14, 3.44, 7.38], [1.66, 7.46, 7.68], [-0.84, 1.2, 8.14], [-7.42, 6.22, 8.51], [-5.09, 5.29, 8.46], [-2.42, 4.4, 8.59], [-1.9, 10.27, 8.81], [-0.14, 8.56, 8.84], [-2.42, 2.24, 9.85], [-3.33, 6.34, 10.0], [-0.92, 6.82, 10.79], [-5.72, 5.09, 11.0], [-3.31, 4.19, 11.1], [-2.5, 10.05, 11.19], [-0.11, 9.13, 11.3], [1.63, 7.39, 11.53], [-0.72, 1.06, 12.32], [-1.58, 5.15, 12.59], [-5.72, 5.6, 13.38], [-3.98, 3.87, 13.59], [-1.56, 2.98, 13.75], [-0.76, 8.81, 13.77], [1.66, 7.92, 13.92], [-3.15, 6.2, 14.14], [-7.26, 6.63, 14.93], [-1.62, 10.71, 15.12], [-3.91, 4.35, 15.98], [-2.18, 2.61, 16.23], [-1.55, 8.58, 16.36], [0.97, 7.6, 16.4], [-3.13, 6.71, 16.54], [-1.45, 4.94, 16.62], [-5.56, 5.52, 17.25], [0.24, 9.51, 17.84], [-2.36, 2.76, 19.04], [-0.35, 1.38, 18.68], [-0.08, 7.43, 19.02], [-3.94, 6.51, 19.05], [-3.02, 12.2, 18.95], [-0.66, 11.15, 19.3], [0.3, 1.18, 32.94], [3.33, 7.75, 30.7], [4.3, 6.3, 29.45], [0.28, 1.14, 28.18], [3.32, 7.72, 25.93], [0.26, 1.16, 23.71], [4.29, 6.32, 22.44], [3.3, 7.77, 21.2], [0.09, 4.27, 32.94], [-1.66, 4.04, 30.7], [-0.69, 2.59, 29.45], [0.07, 4.23, 28.18], [-1.67, 4.01, 25.93], [0.09, 4.24, 23.66], [-0.66, 2.6, 22.4], [-1.65, 4.04, 21.25], [2.58, 6.13, 32.94], [0.83, 5.9, 30.7], [1.8, 4.45, 29.45], [2.56, 6.08, 28.18], [0.83, 5.86, 25.93], [2.53, 6.08, 23.64], [1.79, 4.44, 22.33], [0.83, 5.87, 20.98], [-2.62, 5.51, 32.94], [-4.37, 5.28, 30.7], [-3.4, 3.83, 29.45], [-2.64, 5.47, 28.18], [-4.38, 5.25, 25.93], [-2.6, 5.47, 23.71], [-3.39, 3.81, 22.46], [-4.34, 5.31, 21.33], [-0.12, 7.36, 32.94], [-1.87, 7.13, 30.7], [-0.9, 5.68, 29.45], [-0.14, 7.32, 28.18], [-1.88, 7.1, 25.93], [-0.12, 7.33, 23.63], [-0.87, 5.72, 22.39], [-1.89, 7.17, 21.21], [-2.41, 2.42, 32.94], [0.62, 8.99, 30.7], [1.59, 7.54, 29.45], [-2.43, 2.37, 28.18], [0.62, 8.96, 25.93], [-2.43, 2.36, 23.67], [1.56, 7.54, 22.32], [0.62, 9.07, 21.03], [-5.33, 6.75, 32.94], [-7.08, 6.52, 30.7], [-6.11, 5.06, 29.45], [-5.35, 6.7, 28.18], [-7.08, 6.48, 25.93], [-5.33, 6.73, 23.73], [-6.11, 5.06, 22.5], [-7.05, 6.53, 21.3], [-2.83, 8.6, 32.94], [-4.58, 8.37, 30.7], [-3.61, 6.92, 29.45], [-2.85, 8.56, 28.18], [-4.59, 8.34, 25.93], [-2.85, 8.58, 23.69], [-3.59, 6.97, 22.49], [-4.56, 8.34, 21.03], [-0.33, 10.46, 32.94], [-2.08, 10.23, 30.7], [-1.11, 8.77, 29.45], [-0.35, 10.41, 28.18], [-2.09, 10.19, 25.93], [-0.36, 10.39, 23.69], [-1.1, 8.79, 22.38], [-2.14, 10.26, 21.18], [-5.54, 9.84, 32.94], [1.05, 2.81, 30.7], [-6.32, 8.16, 29.45], [-5.56, 9.8, 28.18], [1.04, 2.77, 25.93], [-5.57, 9.8, 23.65], [-6.29, 8.15, 22.47], [1.09, 2.73, 21.14], [-3.04, 11.69, 32.94], [-4.79, 11.46, 30.7], [-3.82, 10.01, 29.45], [-3.06, 11.65, 28.18], [-4.8, 11.43, 25.93], [-3.08, 11.67, 23.71], [-3.84, 10.01, 22.45], [-4.76, 11.47, 21.18]], "relaxed_positions_A": [[-5.91, 10.24, 7.38], [-4.9, 7.46, 7.68], [-2.62, 8.0, 8.14], [-0.87, 6.22, 8.51], [1.46, 5.29, 8.46], [-4.2, 11.21, 8.59], [-0.12, 3.47, 8.81], [-6.7, 8.56, 8.84], [-4.19, 9.05, 9.85], [3.23, 6.34, 10.0], [-7.47, 6.82, 10.79], [0.84, 5.09, 11.0], [-5.08, 10.99, 11.1], [-0.72, 3.24, 11.19], [-6.66, 9.13, 11.3], [-4.93, 7.39, 11.53], [-2.5, 7.87, 12.32], [-3.36, 11.95, 12.59], [0.83, 5.6, 13.38], [2.58, 3.87, 13.59], [-3.33, 9.78, 13.75], [1.01, 2.01, 13.77], [-4.9, 7.92, 13.92], [3.41, 6.2, 14.14], [-0.74, 6.65, 14.91], [0.22, 3.93, 15.2], [2.63, 4.38, 16.06], [-3.91, 9.47, 16.34], [0.2, 1.75, 16.35], [-5.57, 7.74, 16.37], [3.38, 6.72, 16.53], [-3.18, 11.78, 16.68], [1.07, 5.52, 17.68], [1.89, 2.78, 17.85], [-4.18, 10.05, 18.94], [-2.37, 8.45, 18.79], [-6.19, 7.45, 19.02], [2.93, 6.22, 19.11], [-1.55, 5.62, 18.87], [-0.02, 3.82, 19.14], [-4.14, 3.44, 7.38], [1.66, 7.46, 7.68], [-0.84, 1.2, 8.14], [-7.42, 6.22, 8.51], [-5.09, 5.29, 8.46], [-2.42, 4.4, 8.59], [-1.9, 10.27, 8.81], [-0.14, 8.56, 8.84], [-2.42, 2.24, 9.85], [-3.33, 6.34, 10.0], [-0.92, 6.82, 10.79], [-5.72, 5.09, 11.0], [-3.31, 4.19, 11.1], [-2.5, 10.05, 11.19], [-0.11, 9.13, 11.3], [1.63, 7.39, 11.53], [-0.72, 1.06, 12.32], [-1.58, 5.15, 12.59], [-5.72, 5.6, 13.38], [-3.98, 3.87, 13.59], [-1.56, 2.98, 13.75], [-0.76, 8.81, 13.77], [1.66, 7.92, 13.92], [-3.15, 6.2, 14.14], [-7.28, 6.64, 14.93], [-1.6, 10.72, 15.13], [-3.93, 4.36, 16.0], [-2.17, 2.65, 16.17], [-1.53, 8.58, 16.41], [0.99, 7.6, 16.4], [-3.09, 6.69, 16.58], [-1.4, 4.95, 16.63], [-5.56, 5.55, 17.29], [0.31, 9.46, 17.86], [-2.35, 2.73, 19.11], [-0.31, 1.34, 18.8], [-0.03, 7.43, 19.07], [-3.86, 6.49, 19.1], [-3.01, 12.17, 19.0], [-0.64, 11.1, 19.31], [0.25, 1.15, 33.02], [3.28, 7.73, 30.78], [4.25, 6.27, 29.53], [0.23, 1.11, 28.26], [3.27, 7.69, 26.01], [0.23, 1.14, 23.78], [4.24, 6.31, 22.51], [3.27, 7.76, 21.29], [0.04, 4.24, 33.02], [-1.71, 4.01, 30.78], [-0.74, 2.56, 29.53], [0.02, 4.2, 28.26], [-1.72, 3.98, 26.01], [0.05, 4.22, 23.73], [-0.71, 2.6, 22.48], [-1.7, 4.05, 21.29], [2.54, 6.1, 33.02], [0.79, 5.87, 30.78], [1.76, 4.42, 29.53], [2.51, 6.06, 28.26], [0.78, 5.84, 26.01], [2.49, 6.06, 23.72], [1.76, 4.43, 22.4], [0.77, 5.88, 21.07], [-2.67, 5.48, 33.02], [-4.42, 5.25, 30.78], [-3.45, 3.8, 29.53], [-2.69, 5.44, 28.26], [-4.43, 5.22, 26.01], [-2.65, 5.47, 23.78], [-3.44, 3.81, 22.52], [-4.4, 5.31, 21.38], [-0.17, 7.34, 33.02], [-1.92, 7.11, 30.78], [-0.95, 5.66, 29.53], [-0.19, 7.29, 28.26], [-1.93, 7.07, 26.01], [-0.17, 7.32, 23.71], [-0.91, 5.7, 22.47], [-1.93, 7.14, 21.26], [-2.46, 2.39, 33.02], [0.58, 8.96, 30.78], [1.54, 7.51, 29.53], [-2.48, 2.35, 28.26], [0.57, 8.93, 26.01], [-2.47, 2.35, 23.75], [1.52, 7.53, 22.41], [0.58, 9.04, 21.1], [-5.37, 6.72, 33.02], [-7.12, 6.49, 30.78], [-6.15, 5.04, 29.53], [-5.4, 6.68, 28.26], [-7.13, 6.46, 26.01], [-5.37, 6.71, 23.81], [-6.15, 5.06, 22.55], [-7.1, 6.56, 21.35], [-2.88, 8.57, 33.02], [-4.63, 8.34, 30.78], [-3.66, 6.89, 29.53], [-2.9, 8.53, 28.26], [-4.64, 8.31, 26.01], [-2.88, 8.57, 23.75], [-3.63, 6.95, 22.55], [-4.6, 8.32, 21.06], [-0.38, 10.43, 33.02], [-2.13, 10.2, 30.78], [-1.16, 8.75, 29.53], [-0.4, 10.39, 28.26], [-2.14, 10.17, 26.01], [-0.39, 10.38, 23.76], [-1.15, 8.79, 22.44], [-2.17, 10.25, 21.23], [-5.58, 9.81, 33.02], [1.0, 2.78, 30.78], [-6.37, 8.13, 29.53], [-5.61, 9.77, 28.26], [0.99, 2.74, 26.01], [-5.59, 9.79, 23.72], [-6.33, 8.14, 22.54], [1.04, 2.74, 21.2], [-3.09, 11.67, 33.02], [-4.84, 11.44, 30.78], [-3.87, 9.98, 29.53], [-3.11, 11.62, 28.26], [-4.85, 11.4, 26.01], [-3.12, 11.65, 23.78], [-3.87, 10.01, 22.5], [-4.79, 11.47, 21.23]], "largest_force_eV_per_A": 0.076}, "run_times": ["structure search with the learned potential PET-MAD and D3 (168 atoms): 677 s on 16 vCPUs (AMD EPYC).", "r²SCAN+rVV10 relaxation of a slab in our DFT code, 7 runs (80 to 168 atoms): 71 to 379 s each on 16 vCPUs (AMD EPYC, Intel Xeon).", "r²SCAN+rVV10 single point of a slab in our DFT code, 7 runs (80 to 168 atoms): 56 to 497 s each on 16 vCPUs (AMD EPYC)."]}